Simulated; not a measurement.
{"property": "hyperfine couplings of a paramagnetic defect, as ESR and ENDOR would see them", "host": "monoclinic ZrO₂", "formula": "ZrO2", "defect": "Re on a site of Zr", "symbol": "Re_Zr", "charge": -2, "spin_S": "1/2", "method": "HSE06 in the plane-wave PAW program VASP 6.6.1 (a patched build), in a supercell at a fixed spin. The starting structure and the spin came from an earlier search over sites, shapes and spins, in r²SCAN and HSE06 in our DFT code.", "no_result": "Its calculation didn't finish. So it has no couplings here, which says nothing of the real defect's.", "run_times": ["an HSE06 relaxation and hyperfine couplings in VASP, with no result as it passed its time limit: 60,004 s on 16 vCPUs (AMD EPYC).", "a rough start in PBEsol or PBEsol+U and an HSE06 relaxation of the other state, in VASP (144 atoms): 33,767 s on 16 vCPUs (Intel Xeon)."]}